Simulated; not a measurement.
{"formula": "Li2BaSiS4", "space_group": "I-42m", "property": "lattice thermal conductivity", "of": {"temperature_K": 300}, "method": {"name": "the phonons' Boltzmann equation with three-phonon, four-phonon and isotope scattering, and wave-like tunnelling between branches, on forces from r²SCAN", "program": "The DFT code, phono3py 4.13 and FourPhonon 1.3, with our own scripts for the force constants", "known_error": "In our test of r²SCAN near 300 K on 44 crystals that are bonded in three dimensions, it lay typically 13% above single crystals' measured values and 50% above polycrystals', and one in ten was off by a factor of 2."}, "notes": ["The crystal is taken as perfectly ordered, and any mixing of its elements on one kind of site, as in a solid solution, would usually lower the conductivity, and greatly if their masses differ widely.", "The conductivity is a mean over directions, for the perfect lattice as it is at 0 K, whether or not that survives to this temperature.", "The force constants were fitted to the forces in 140 randomly displaced supercells, with Born charges found by perturbation theory with r²SCAN.", "The strongest bonds set the cubic forces' share, which says little of a loosely held atom.", "The carriers' medians are weighted by the heat that each mode carries, and that of the free path needn't be the product of the other two. These medians follow whichever modes still carry the heat, so more scattering can raise them.", "Branches are counted from the lowest at each wavevector.", "The phonons' mesh has 1,458 wavevectors, and a listed mode's share of the heat is that of all its equivalent wavevectors together. The modes nearest Γ also stand for the longer waves that the mesh misses, so their shares, and those of the lowest frequencies, depend on the mesh.", "Tunnelling between branches is in the conductivity, and is left out of the shares of the heat and of the medians.", "Wavevectors q are in the reciprocal axes of the conventional cell.", "The remaining notes are on the crystal's structure and ground state.", "The gap in r²SCAN is typically 20 to 30% too narrow, by our tests."], "values": {"conductivity_W_per_m_K": 3.2, "conductivity_by_axis_W_per_m_K": {"a": 3.3, "b": 3.3, "c": 3.0}, "isotopically_pure_conductivity_W_per_m_K": 3.2, "conductivity_in_100_nm_grains_W_per_m_K": 2.1, "conductivity_by_axis_within_one_100_nm_grain_W_per_m_K": {"a": 2.2, "b": 2.2, "c": 1.9}, "frequency_below_which_heat_is_carried_in_100_nm_grains_cm-1": {"50%": 60, "90%": 188}, "percent_of_heat_by_the_lowest_three_branches_in_100_nm_grains": 75, "lattice_thermal_diffusivity_mm2_per_s": 1.9, "isochoric_heat_capacity_MJ_per_m3_K": 1.64, "heat_carriers": {"median_free_path_nm": 32, "median_speed_km_per_s": 2.6, "median_lifetime_ps": 10, "percent_of_heat_capacity_that_carries_half_the_heat": 0.86}, "frequency_below_which_heat_is_carried_cm-1": {"50%": 48, "90%": 137}, "percent_of_heat_by_frequency_cm-1": {"0 to 25": 23, "25 to 50": 29, "50 to 75": 26, "75 to 100": 6, "100 to 125": 4, "125 to 150": 3, "150 to 175": 1, "175 to 200": 3, "200 to 225": 2, "over 225": 3}, "percent_of_heat_by_branch": {"1": 27, "2": 29, "3": 27, "4": 1, "5": 2, "6": 2, "7 to 24": 12}, "modes_that_carry_the_most_heat": [{"branch": 3, "at": "q = (1/9, 0, 0)", "equivalent_wavevectors": 4, "frequency_cm-1": 29, "speed_km_per_s": 5.0, "lifetime_ps": 41, "percent_of_heat": 4.5}, {"branch": 3, "at": "q = (1/9, 0, 1/9)", "equivalent_wavevectors": 8, "frequency_cm-1": 36, "speed_km_per_s": 4.8, "lifetime_ps": 24, "percent_of_heat": 3.8}, {"branch": 1, "at": "q = (1/9, 0, 0)", "equivalent_wavevectors": 4, "frequency_cm-1": 15, "speed_km_per_s": 2.7, "lifetime_ps": 120, "percent_of_heat": 3.8}, {"branch": 2, "at": "q = (1/9, 0, 1/9)", "equivalent_wavevectors": 8, "frequency_cm-1": 23, "speed_km_per_s": 3.1, "lifetime_ps": 39, "percent_of_heat": 2.5}, {"branch": 2, "at": "q = (1/9, 0, 0)", "equivalent_wavevectors": 4, "frequency_cm-1": 17, "speed_km_per_s": 3.0, "lifetime_ps": 64, "percent_of_heat": 2.4}, {"branch": 2, "at": "q = (0, 0, 1/9)", "equivalent_wavevectors": 2, "frequency_cm-1": 12, "speed_km_per_s": 2.7, "lifetime_ps": 190, "percent_of_heat": 2.2}, {"branch": 1, "at": "q = (0, 0, 1/9)", "equivalent_wavevectors": 2, "frequency_cm-1": 12, "speed_km_per_s": 2.7, "lifetime_ps": 190, "percent_of_heat": 2.2}, {"branch": 3, "at": "q = (1/9, 1/9, 1/9)", "equivalent_wavevectors": 8, "frequency_cm-1": 48, "speed_km_per_s": 4.9, "lifetime_ps": 14, "percent_of_heat": 2.0}], "heat_capacity_weighted_anharmonic_linewidth_percent_of_frequency": 2.6, "cubic_forces_at_classical_thermal_displacements_percent_of_harmonic": 17, "four_phonon_percent_of_heat_carrying_phonons_scattering": 6, "tunnelling_percent_of_conductivity": 5}, "structure": {"cell": {"a": 6.603, "c": 8.078}, "sites": [["Li", "4d", 0, 0.5, 0.25], ["Ba", "2a", 0, 0, 0], ["Si", "2b", 0, 0, 0.5], ["S", "8i", 0.1863, 0.1863, 0.3471]], "relaxed_in": "r²SCAN", "starting_structure": "a calculated one, made by putting other elements into a structure from the Materials Project or the Crystallography Open Database and relaxing it with the learned potential PET-OMat"}, "ground_state": {"method": "r²SCAN", "program": "dft", "energy_above_hull_meV_per_atom": 0, "magnetic_order": "none"}, "notes_on_the_results": {"notes": ["The conductivity would be 7% higher without four-phonon scattering, and unchanged in the relaxation-time approximation.", "Our own correction for the longest sound waves, which phono3py's mesh samples poorly, gives 12% of the conductivity.", "The grains' walls are taken to scatter every phonon. The conductivity in grains includes 0.15 W/(m K) of tunnelling, which was calculated again with the walls' scattering added to the modes' widths. The values by axis within one grain include tunnelling.", "Tunnelling isn't calculated again for the mean values without four-phonon scattering and with one isotope of each element, but is held at 0.15 W/(m K).", "By the fitted force constants, the lowest optical mode at Γ is 96 cm⁻¹, moving the atoms mostly perpendicular to c, with 52% of its kinetic energy on S and 39% on Ba; and the lowest mode of the waves that double the cell, at q = (1/2, 1/2, 0), is 49 cm⁻¹, moving the atoms mostly perpendicular to c, with 78% of its kinetic energy on Ba and 18% on S. A mode can be low because its atoms are heavy, so these shares needn't show which atom is held most loosely.", "A separate calculation of its harmonic spectrum, by frozen waves, found no imaginary mode at its own wavevectors."]}, "run_times": {"this_property": ["Drawing of randomly displaced supercells: 1 s on 4 vCPUs (AMD EPYC).", "r²SCAN single point, 139 runs: from 5 s (24 atoms, 12 k-points) to 49 s (40 atoms, 16 k-points) on 4 vCPUs, summing to 41 min.", "r²SCAN single point, 5 runs (40 atoms): from 5 s (9 k-points) to 10 s (2×2×2 k-mesh) on 16 vCPUs, summing to 39 s.", "r²SCAN DFPT permittivity and Born charges with their ground state (8 atoms, 75 k-points, further k-points of its own for the field's response): 20 s on 4 vCPUs (Intel Xeon 6975P-C).", "phono3py and FourPhonon, phonon Boltzmann transport with three-phonon scattering and randomly sampled four-phonon processes, after a fit of force constants to given forces (8 atoms, 1,458 three-phonon q-points): 3.8 min on 16 vCPUs (AMD EPYC).", "Together these used 3.9 vCPU-hours."]}}